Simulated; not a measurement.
{"formula": "Cu3Mn3O8", "space_group": "P4_32_12", "property": "Bader charges", "method": {"name": "r²SCAN+U (U = 3 eV on Cu and 1.7 eV on Mn), with Bader's analysis of the density", "program": "our DFT code", "known_error": "In our tests on over 100 crystals, our DFT code's and VASP's mean charges of an element differed by 0.01 e in the median, and by about 0.3 e at most, in perchlorates, where our DFT code's match a calculation with all the electrons."}, "notes": ["Sites are numbered by element in the order of the structure's list, and are given only where an element's atoms differ by 0.05 e or more.", "A Bader charge is not an oxidation state: in a salt it's usually smaller, and in an alloy it also counts how the atoms share the space.", "Our own script averages the atoms' charges, and gives any maximum of the density on a bond between two like atoms of a non-metal or metalloid to those atoms.", "The remaining notes are on the crystal's structure and ground state.", "In our tests on ten oxides and oxychlorides of divalent Cu, the gap in r²SCAN with a U missed measured ones by 0.4 eV on average, and was from 1.0 too narrow to 0.4 too wide.", "r²SCAN+U can choose the wrong magnetic order, or give one to a crystal that really has none.", "Where Cu is beyond divalent, the gap and the moments can be false: r²SCAN with a U gave both to LaCuO₃, whose films are paramagnetic metals (Wang et al., arXiv:2504.07369, 2025).", "With a U, an order of the d orbitals can distort a crystal far more than it really does."], "structure": {"cell": {"a": 8.384, "c": 8.138}, "sites": [["Cu", "4a", 0.1202, 0.1202, 0], ["Cu", "8b", 0.0046, 0.7583, 0.8636], ["Mn", "4a", 0.6333, 0.6333, 0], ["Mn", "8b", 0.1179, 0.3741, 0.7474], ["O", "8b", 0.0953, 0.143, 0.7591], ["O", "8b", 0.1, 0.3781, 0.9773], ["O", "8b", 0.1165, 0.6359, 0.2587], ["O", "8b", 0.1321, 0.8436, 0.4849]], "relaxed_in": "r²SCAN+U (U = 3 eV on Cu and 1.7 eV on Mn)", "starting_structure": "a calculated one from the Materials Project"}, "values": {"mean_charges_e": {"Cu": 1.0, "Mn": 1.96, "O": -1.11}, "charges_of_unlike_sites_e": {"Cu1": 1.21, "Cu2": 0.89}, "mean_basin_volumes_Å3": {"Cu": 11.2, "Mn": 6.8, "O": 11.1}}, "ground_state": {"method": "r²SCAN+U", "program": "our DFT code", "energy_above_hull_meV_per_atom": 9, "magnetic_order": "ferrimagnetic"}, "notes_on_the_results": {"notes": ["The remaining notes are on the crystal's structure and ground state.", "The crystal's relaxation began in space group P4_332 with 56 atoms in the primitive cell, and didn't keep that symmetry."]}, "run_times": {"this_property": ["Our DFT code, r²SCAN+U single point with Bader charges (56 atoms, 5×5×5 k-mesh, spin-polarised): 4.4 min on 16 vCPUs (AMD EPYC)."]}}